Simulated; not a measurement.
{"formula": "CsAuF6", "space_group": "R-3", "property": "relaxed structure and formation energy", "method": {"name": "r²SCAN", "program": "our DFT code", "known_error": "On oxides and halides in our tests, it missed measured formation enthalpies by 0.07 eV per atom and volumes by 1% on average. Its competing phases and elements may have used any of our builds. Put on one zero, their energies agreed within 0.13 meV per atom in nine of ten, but about one magnetic run in fifty ended in another state."}, "notes": ["A learned potential took the relaxation's first steps, and DFT finished it. No distortion of lower symmetry was looked for, except any that an order of spins or orbitals brings, so the crystal may be unstable against one.", "The values with spin–orbit coupling rest on a further run, with no atom moved. All the others leave it out. In our tests on six compounds, our DFT code and VASP differed by 0.01 eV per atom on average in the coupling's effect on the formation energy.", "The hull is built from a list of measured and predicted phases of these elements, in the same method. Most of those were relaxed by a learned potential and then loosely by DFT, which in a few left the potential's cell as it was.", "In our tests the cohesive energies of 22 transition metals missed by 0.4 eV per atom on average, and a compound carries its elements' errors in proportion.", "The formation energy is relative to bcc Cs, fcc Au and F₂ molecules.", "In our tests on compounds of Rh, Ir, Pd, Pt or Au with oxygen or a halogen, the gap in r²SCAN was typically 30 to 50% narrower than HSE06's, which may itself be too wide.", "With spin–orbit coupling a gap in r²SCAN is usually too narrow, so it needn't be nearer the real one than the gap without."], "values": {"formation_energy_eV_per_atom": -1.72, "energy_above_hull_meV_per_atom": 0, "cohesive_energy_eV_per_atom": 2.89, "band_gap_eV": 2.94, "gap_is_direct": true, "least_direct_gap_eV": 2.94, "density_g_per_cm3": 5.18, "volume_Å3_per_atom": 17.78, "magnetic_order": "none", "formation_energy_with_spin_orbit_eV_per_atom": -1.754, "band_gap_with_spin_orbit_eV": 2.81, "least_direct_gap_with_spin_orbit_eV": 2.88, "dimensions_of_bonding": 3, "is_polar": false, "nearest_neighbours_Å": {"Au–F": 1.91, "Cs–F": 3.11}, "neighbours": {"Cs": "12 F (6 at 3.11 and 6 at 3.25 Å) [distorted CsF₁₂ cuboctahedron]", "Au": "6 F at 1.91 Å [AuF₆ octahedron]", "F": "1 Au at 1.91 Å and 2 Cs at 3.11 and 3.25 Å"}, "shortest_distances_of_other_pairs_Å": {"Cs–Au": 3.98}, "lowest_mixture_of_other_formulas": [{"formula": "CsAuF5", "space_group": "Immm", "share_of_atoms": 0.875, "formation_energy_eV_per_atom": -1.783, "structure_is_from": "Alexandria"}, {"formula": "F2", "space_group": "C2/c", "share_of_atoms": 0.125, "formation_energy_eV_per_atom": -0.048, "structure_is_from": "the Materials Project"}], "energy_above_that_mixture_meV_per_atom": -154}, "structure": {"cell": {"a": 7.864, "c": 7.968}, "sites": [["Cs", "3a", 0, 0, 0], ["Au", "3b", 0, 0, 0.5], ["F", "18f", 0.0496, 0.2165, 0.6411]], "relaxed_in": "r²SCAN", "before_relaxation": {"source": "a calculated one from the Materials Cloud three-dimensional crystals database, as copied in the data set Massive Atomic Diversity", "space_group": "R-3", "cell": {"a": 7.904, "c": 7.963}, "sites": [["Cs", "3a", 0, 0, 0], ["Au", "3b", 0, 0, 0.5], ["F", "18f", 0.0589, 0.2178, 0.6421]]}}, "repeats": [{"of": "relaxation and ground state", "report": ["VASP relaxed CsAuF₆ again in r²SCAN, from our DFT code's structure but with its own starting spins, with VASP's own PAW files and energies of the elements. Our DFT code's values are in brackets.", "It has space group R-3, with a = 7.869 Å (7.864 Å), c = 7.970 Å (7.968 Å), and no atom shifted by more than 0.002 Å within the cell.", "Formation energy: −1.710 eV per atom (−1.720).", "Volume: 17.81 Å³ per atom (17.78).", "Gap: 2.90 eV (2.94)."], "run_times": {"this_calculation": ["The learned potential PET-OMat, finite-difference Hessian to precondition DFT's relaxation (8 atoms): 11 s on 4 vCPUs (Intel Xeon)."]}}], "notes_on_the_results": {"notes": ["Another structure of this formula, one built by analogy with a form of KAuF₆, in space group R-3m, lies 5 meV per atom above the crystal, which counts as a tie, and its volume is about 4% larger.", "The relaxed crystal is itself among the listed phases, one from our own calculations.", "No moments survive from a start with parallel spins.", "The band gap is direct, at the zone-boundary point k = (0.5, 0.5, 0). Here k is in the reciprocal axes of the conventional cell."]}, "run_times": {"relaxation_and_ground_state": ["Our DFT code, r²SCAN single point, 3 runs (8 atoms): from 5 s (81 k-points, spin-polarised) to 10 s (275 k-points) on 4 vCPUs (AMD EPYC), summing to 20 s.", "Our DFT code, r²SCAN relaxation (8 atoms, 81 k-points, 6 steps): 7 s on 4 vCPUs (AMD EPYC).", "Our DFT code, r²SCAN single point with band energies, 2 runs (8 atoms, 81 k-points): 7 s (bands at 7 k-points) and 10 s (bands at 80 k-points) on 4 vCPUs (AMD EPYC).", "Our DFT code, r²SCAN+SOC single point with band energies (8 atoms, 54 k-points, bands at 9 k-points): 12 s on 4 vCPUs (AMD EPYC).", "Our DFT code, r²SCAN+SOC single point with band energies (8 atoms, 54 k-points, with a search for the band edges over many further k-points): 7 s on 16 vCPUs (AMD EPYC).", "Together these used 5.6 vCPU-minutes."]}}